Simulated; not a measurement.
{"formula": "Nd(HCO2)3", "space_group": "R3m", "property": "effective masses", "method": {"name": "r²SCAN without spin–orbit coupling or phonons, as the bare bands' conductivity masses, averaged over each edge's carriers at 300 K", "program": "Our DFT code and BoltzTraP2 26.3.1", "known_error": "We have no test with 4f electrons in the core, and in our tests against HSE06 with spin–orbit coupling, r²SCAN's mean masses were 8% off for the electrons of 12 semiconductors and 13% off for the holes of nine, which were mostly too light."}, "notes": ["A carrier's mass is the harmonic mean over directions.", "The distance to the next band is the least at one k-point, among the states within 0.1 eV of the edge.", "Real 4f levels, which are left out, can lie within the gap, and then take the place of a band edge.", "Values are capped at 50 mₑ. A heavier mass is only rough, and the interpolation's noise can make it far too light.", "Coordinates of k are in the reciprocal axes of the conventional cell.", "The remaining notes are on the crystal's structure and ground state.", "Nd is calculated as trivalent, with its 4f electrons held in the core, so their moment and levels are left out. Its PAW file is pslibrary's, regenerated with an added f projector that was set by agreement with VASP.", "The gap in r²SCAN is usually too narrow, but the 4f levels that are left out, above all Pr's and Tb's, can really lie inside a wide gap, and make the real one narrower still."], "structure": {"cell": {"a": 10.588, "c": 4.082}, "sites": [["Nd", "3a", 0, 0, 0], ["H", "9b", 0.1613, 0.8387, 0.4634], ["C", "9b", 0.1802, 0.8198, 0.2082], ["O", "9b", 0.1339, 0.8661, 0.983], ["O", "9b", 0.2485, 0.7515, 0.1628]], "relaxed_in": "r²SCAN", "starting_structure": "a measured one from the Crystallography Open Database"}, "values": {"electron_mass_mₑ": 1.4, "electron_masses_by_direction_mₑ": {"in the ab plane": 1.3, "along c": 1.6}, "electron_density_of_states_mass_mₑ": 2.1, "effective_density_of_conduction_states_at_300_K_per_cm3": 7.7e+19, "conduction_bottom_at": "zone-boundary point k = (0, 1, 0.5)", "distance_to_the_next_conduction_band_eV": 0.0, "hole_mass_mₑ": 2.3, "hole_masses_by_direction_mₑ": {"in the ab plane": "over 50", "along c": 0.78}, "hole_density_of_states_mass_mₑ": 17, "effective_density_of_valence_states_at_300_K_per_cm3": 1.8e+21, "valence_top_at": "zone-boundary point k = (0, 1, 0.5)", "distance_to_the_next_valence_band_eV": 0.0}, "ground_state": {"method": "r²SCAN", "program": "our DFT code", "energy_above_hull_meV_per_atom": 122, "magnetic_order_without_4f_moments": "none"}, "notes_on_the_results": {"notes": ["Two bands meet at the conduction bottom.", "Holes, whose edge lies at the zone-boundary point k = (0, 1, 0.5): 73 mₑ in the ab plane and 0.78 along c, with a harmonic mean of 2.29. Their density-of-states mass, with all bands and valleys, is 17.5 mₑ. Two bands meet at the edge."]}, "run_times": {"this_property": ["Our DFT code, r²SCAN single point with band energies, 2 runs (13 atoms, 112 k-points): 7 s (bands at 1 k-point) and 14 s (bands at 60 k-points) on 4 vCPUs (AMD EPYC).", "Our DFT code, r²SCAN single point with band energies, 4 runs (13 atoms, 112 k-points): from 8 s (bands at 141 k-points) to 17 s (bands at 320 k-points) on 16 vCPUs (AMD EPYC), summing to 52 s.", "BoltzTraP2, band interpolation and Boltzmann transport (13 atoms, 5 bands, 421 irreducible k-points): 8 s on 4 vCPUs (AMD EPYC).", "Together these used 16 vCPU-minutes."]}}